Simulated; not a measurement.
{"formula": "Cs4As3", "space_group": "Cmcm", "property": "Bader charges", "method": {"name": "r²SCAN+rVV10, with Bader's analysis of the density", "program": "our DFT code", "known_error": "In our tests on over 100 crystals, our DFT code's and VASP's mean charges of an element differed by 0.01 e in the median, and by about 0.3 e at most, in perchlorates, where our DFT code's match a calculation with all the electrons."}, "notes": ["Sites are numbered by element in the order of the structure's list, and are given only where an element's atoms differ by 0.05 e or more.", "A Bader charge is not an oxidation state: in a salt it's usually smaller, and in an alloy it also counts how the atoms share the space.", "Our own script averages the atoms' charges, and gives any maximum of the density on a bond between two like atoms of a non-metal or metalloid to those atoms.", "The remaining notes are on the crystal's structure and ground state.", "r²SCAN+rVV10 can choose the wrong magnetic order, or give one to a crystal that really has none."], "caution": "The crystal's structure or ground state is in some doubt; see the notes after the results.", "values": {"mean_charges_e": {"Cs": 0.69, "As": -0.92}, "charges_of_unlike_sites_e": {"As1": -0.54, "As2": -1.11}, "mean_basin_volumes_Å3": {"Cs": 39.8, "As": 40.1}}, "structure": {"cell": {"a": 5.648, "b": 12.379, "c": 15.997}, "sites": [["Cs", "4a", 0, 0, 0], ["Cs", "4c", 0, 0.0249, 0.25], ["Cs", "8f", 0, 0.3136, 0.1122], ["As", "4c", 0, 0.723, 0.25], ["As", "8f", 0, 0.377, 0.6207]], "relaxed_in": "r²SCAN+rVV10", "starting_structure": "a calculated one, made by putting other elements into a structure from the Materials Project or the Crystallography Open Database and relaxing it with the learned potential PET-OMat"}, "ground_state": {"method": "r²SCAN+rVV10", "program": "our DFT code", "energy_above_hull_meV_per_atom": 9, "magnetic_order": "antiferromagnetic"}, "notes_on_the_results": {"notes": ["The remaining notes are on the crystal's structure and ground state.", "In r²SCAN+rVV10, a gap as narrow as this crystal's is often half the real one, or less."]}, "run_times": {"this_property": ["Our DFT code, r²SCAN+rVV10 single point with Bader charges (28 atoms, 96 k-points, spin-polarised): 7.2 min on 16 vCPUs (Intel Xeon)."]}}